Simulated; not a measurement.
{"material": "TiN(001) on CaF₂(110) (fluorite structure)", "family": "metal films on oxides and halides", "design": {"metal": "TiN(001)", "substrate": "CaF2(110)"}, "interface": "TiN(001) on CaF₂(110) (fluorite structure)", "metal_structure": "rock salt", "model": "A clean film on a clean face, at 0 K. It is strained to a common cell with at least six of its atoms to a layer, and never to a smaller one or a multiple of that, even where the two lattices match, so it usually meets the face at many different sites. The work of adhesion is the work to part them, or twice the metal's surface energy if that is less. The contact angle follows from it by the Young–Dupré equation.", "method": "r²SCAN+rVV10 with PAW at 450 eV, in the DFT code. The learned potential PET-MAD searched for the face's reconstruction and the film's placing, and DFT relaxed the lowest that it found, with the ceramic's lower half held and the film's outer layers rigid. There is no dipole correction. Each material's crystal and surface energy, and an insulator's band edges, were calculated once beforehand, and aren't among this design's timed runs.", "check_against_measurements": {"summary": "The work of adhesion was compared with published wetting, mostly read at second hand (Harding 1970, Ogino 1973, Li 1992, Gladkikh 2015, and others). Nearly all is of liquid drops, whose works were divided by 0.78, the median ratio of the liquids' measured tensions to the calculated surface energies. On 46 pairs, changes were 0.73 J/m² off, against 0.84 for predicting none, but changes of substrate alone were no better than predicting none, and Fe, Co and Ni on silica came out about 1 J/m² too low. So the least change is supported only for a change of metal. A single contact angle, fitted to all pairs, does better, at 0.60. Pairs that reacted in the laboratory were left out, though some are allowed here, such as Ti on MgO. The angle was not scored, and the height and the barrier are unchecked. Three pairs that were found later, on Y₂O₃ and BaTiO₃, were missed by 0.4 to 0.6 J/m², and leave those figures nearly as they are. Only 16 of the listed crystals were compared, so the rest are unchecked, as are films of Sb, Bi and compounds.", "properties": {"work of adhesion": {"bar": "missed, with an error in a change of 0.73 J/m² where at most 0.45 was allowed, and 73% of signs right where 80% were needed", "least_change_taken_as_resolved": "0.8 J/m²"}}, "failed": {"a work of adhesion's change between two substrates": "an error in a change of 0.68 J/m², against a bar of 0.45 and 0.60 for predicting no change"}}, "warnings": ["The film is perfectly ordered, and none of its elements is let gather at a face. Its contact angle is only formal."], "work_of_adhesion_J_per_m2": 0.84, "work_to_part_J_per_m2": 0.84, "work_to_part_before_sides_relax_J_per_m2": 1.28, "work_to_part_by_PET_MAD_J_per_m2": 0.73, "contact_angle_degrees": 122, "metal_surface_energy_J_per_m2": 1.78, "ceramic_surface_energy_mean_of_both_faces_J_per_m2": 0.86, "first_layer_above_highest_ceramic_atom_angstrom": 2.12, "first_layer_to_nearest_ceramic_atom": {"N–F": {"least_angstrom": 2.8, "mean_angstrom": 2.93}, "N–Ca": {"least_angstrom": 2.42, "mean_angstrom": 3.07}, "Ti–F": {"least_angstrom": 2.16, "mean_angstrom": 2.56}, "Ti–Ca": {"least_angstrom": 2.9, "mean_angstrom": 3.25}}, "in_the_top_angstrom_of_a_cell_of_the_bare_face": "2 F and 1 Ca", "area_angstrom2": 83.0, "film_principal_strains": [0.0467, -0.0132], "angle_as_laid_between_film_shortest_in_plane_bond_and_face_shortest_repeat_degrees": 35.3, "k_mesh": [4, 2, 1], "electron_barrier_with_HSE06_edges_eV": 2.5, "ceramic_HSE06_gap_on_its_mesh_eV": 9.53, "barrier_range_over_the_middle_atoms_eV": 0.93, "barrier_definition": "The bulk's HSE06 conduction edge, lined up on the electrostatic potential at the slab's middle atoms, less the slab's r²SCAN+rVV10 Fermi level. The range is the span of those atoms' line-ups. That span is between single sites of a thin, relaxed slab, and isn't the mean's error. In 173 test designs the innermost atoms alone moved the mean by at most about 0.25 eV.", "bulk_HSE06_and_r2SCAN_edges_seconds_on_16_CPUs": 4, "structure_relaxed_by_PET_MAD": {"cell_angstrom": [[3.83, 5.416, 0.0], [-11.489, 5.416, 0.0], [0.0, 0.0, 27.477]], "elements": ["F", "F", "F", "F", "F", "F", "F", "F", "Ca", "Ca", "Ca", "Ca", "F", "F", "F", "F", "F", "F", "F", "F", "Ca", "Ca", "Ca", "Ca", "F", "F", "F", "F", "F", "F", "F", "F", "Ca", "Ca", "Ca", "Ca", "F", "F", "F", "F", "F", "F", "F", "F", "Ca", "Ca", "Ca", "Ca", "F", "F", "F", "F", "F", "F", "F", "F", "Ca", "Ca", "Ca", "Ca", "Ti", "Ti", "Ti", "Ti", "Ti", "Ti", "Ti", "Ti", "Ti", "N", "N", "N", "N", "N", "N", "N", "N", "N", "Ti", "Ti", "Ti", "Ti", "Ti", "Ti", "Ti", "Ti", "Ti", "N", "N", "N", "N", "N", "N", "N", "N", "N", "Ti", "Ti", "Ti", "Ti", "Ti", "Ti", "Ti", "Ti", "Ti", "N", "N", "N", "N", "N", "N", "N", "N", "N", "Ti", "Ti", "Ti", "Ti", "Ti", "Ti", "Ti", "Ti", "Ti", "N", "N", "N", "N", "N", "N", "N", "N", "N"], "positions_angstrom": [[-5.745, 9.543, 5.501], [-5.745, 4.127, 5.501], [1.915, 4.127, 5.501], [-1.915, 4.127, 5.501], [-5.745, 6.711, 5.5], [-1.915, 6.711, 5.5], [-9.575, 6.711, 5.5], [-1.915, 1.294, 5.5], [-7.66, 5.419, 5.657], [-3.83, 5.419, 5.657], [-0.0, 0.002, 5.657], [-0.0, 5.419, 5.657], [-7.66, 6.778, 7.443], [-3.83, 6.778, 7.443], [-0.0, 1.362, 7.443], [-0.0, 6.778, 7.443], [-7.66, 9.474, 7.443], [-7.66, 4.058, 7.443], [-0.0, 4.058, 7.443], [-3.83, 4.058, 7.443], [-5.745, 8.126, 7.361], [-5.745, 2.71, 7.361], [1.915, 2.71, 7.361], [-1.915, 2.71, 7.361], [-5.745, 9.478, 9.341], [-5.745, 4.062, 9.341], [1.915, 4.062, 9.341], [-1.915, 4.062, 9.341], [-5.745, 6.77, 9.341], [-1.915, 6.77, 9.341], [-9.574, 6.77, 9.341], [-1.915, 1.354, 9.341], [-7.66, 5.416, 9.342], [-3.83, 5.416, 9.342], [0.0, 0.0, 9.342], [0.0, 5.416, 9.342], [-7.606, 6.845, 11.219], [-3.847, 6.734, 11.315], [0.1, 1.427, 11.229], [-0.117, 6.682, 11.455], [-7.528, 9.557, 11.438], [-7.633, 4.09, 11.321], [-0.112, 3.975, 11.215], [-3.891, 3.986, 11.212], [-5.691, 8.171, 11.223], [-5.79, 2.657, 11.222], [2.0, 2.853, 11.253], [-2.009, 2.586, 11.214], [-5.503, 9.913, 13.481], [-5.854, 3.945, 13.396], [1.907, 5.338, 12.845], [-2.547, 3.492, 13.424], [-5.591, 6.881, 13.398], [-2.136, 6.349, 13.493], [-8.808, 7.387, 13.497], [0.052, 2.689, 13.612], [-7.452, 5.594, 13.082], [-4.0, 5.235, 13.081], [0.283, 0.378, 13.121], [-0.322, 4.976, 13.133], [0.522, 5.742, 15.912], [0.039, 2.698, 15.703], [3.383, 5.075, 15.922], [-2.437, 6.354, 15.699], [-2.879, 3.283, 15.669], [-5.509, 6.949, 15.672], [-2.086, 9.292, 15.671], [-8.54, 7.543, 15.658], [-5.161, 9.892, 15.703], [1.722, 3.929, 15.674], [1.231, 0.855, 15.623], [-6.841, 8.718, 15.642], [-1.161, 4.55, 15.619], [2.18, 6.891, 15.663], [-4.181, 5.124, 15.55], [-0.749, 7.523, 15.635], [-7.239, 5.696, 15.552], [-3.798, 8.121, 15.6], [2.165, 6.986, 17.805], [1.732, 3.832, 17.808], [1.318, 0.907, 17.768], [-0.831, 7.583, 17.764], [-1.248, 4.498, 17.765], [-3.798, 8.119, 17.73], [-4.215, 5.121, 17.704], [-6.764, 8.654, 17.768], [-7.208, 5.702, 17.707], [0.466, 5.725, 17.816], [0.035, 2.701, 17.756], [3.432, 5.095, 17.821], [-2.506, 6.323, 17.73], [-2.943, 3.326, 17.724], [-5.494, 6.899, 17.714], [-2.097, 9.337, 17.713], [-8.477, 7.493, 17.726], [-5.086, 9.913, 17.73], [0.461, 5.711, 19.865], [0.035, 2.702, 19.865], [3.44, 5.109, 19.865], [-2.518, 6.313, 19.865], [-2.944, 3.304, 19.865], [-5.497, 6.915, 19.865], [-2.092, 9.322, 19.865], [-8.475, 7.516, 19.865], [-5.071, 9.924, 19.865], [1.737, 3.906, 19.865], [1.312, 0.897, 19.865], [-6.773, 8.72, 19.865], [-1.241, 4.507, 19.865], [2.163, 6.915, 19.865], [-4.22, 5.109, 19.865], [-0.816, 7.516, 19.865], [-7.199, 5.711, 19.865], [-3.794, 8.118, 19.865], [2.163, 6.915, 21.977], [1.737, 3.906, 21.977], [1.312, 0.897, 21.977], [-0.816, 7.516, 21.977], [-1.241, 4.507, 21.977], [-3.794, 8.118, 21.977], [-4.22, 5.109, 21.977], [-6.773, 8.72, 21.977], [-7.199, 5.711, 21.977], [0.461, 5.711, 21.977], [0.035, 2.702, 21.977], [3.44, 5.109, 21.977], [-2.518, 6.313, 21.977], [-2.944, 3.304, 21.977], [-5.497, 6.915, 21.977], [-2.092, 9.322, 21.977], [-8.475, 7.516, 21.977], [-5.071, 9.924, 21.977]]}, "structure_relaxed_by_DFT": {"cell_angstrom": [[3.83, 5.416, 0.0], [-11.489, 5.416, 0.0], [0.0, 0.0, 27.477]], "elements": ["F", "F", "F", "F", "F", "F", "F", "F", "Ca", "Ca", "Ca", "Ca", "F", "F", "F", "F", "F", "F", "F", "F", "Ca", "Ca", "Ca", "Ca", "F", "F", "F", "F", "F", "F", "F", "F", "Ca", "Ca", "Ca", "Ca", "F", "F", "F", "F", "F", "F", "F", "F", "Ca", "Ca", "Ca", "Ca", "F", "F", "F", "F", "F", "F", "F", "F", "Ca", "Ca", "Ca", "Ca", "Ti", "Ti", "Ti", "Ti", "Ti", "Ti", "Ti", "Ti", "Ti", "N", "N", "N", "N", "N", "N", "N", "N", "N", "Ti", "Ti", "Ti", "Ti", "Ti", "Ti", "Ti", "Ti", "Ti", "N", "N", "N", "N", "N", "N", "N", "N", "N", "Ti", "Ti", "Ti", "Ti", "Ti", "Ti", "Ti", "Ti", "Ti", "N", "N", "N", "N", "N", "N", "N", "N", "N", "Ti", "Ti", "Ti", "Ti", "Ti", "Ti", "Ti", "Ti", "Ti", "N", "N", "N", "N", "N", "N", "N", "N", "N"], "positions_angstrom": [[-5.745, 9.543, 5.501], [-5.745, 4.127, 5.501], [1.915, 4.127, 5.501], [-1.915, 4.127, 5.501], [-5.745, 6.711, 5.5], [-1.915, 6.711, 5.5], [-9.575, 6.711, 5.5], [-1.915, 1.294, 5.5], [-7.66, 5.419, 5.657], [-3.83, 5.419, 5.657], [-0.0, 0.002, 5.657], [-0.0, 5.419, 5.657], [-7.66, 6.778, 7.443], [-3.83, 6.778, 7.443], [-0.0, 1.362, 7.443], [-0.0, 6.778, 7.443], [-7.66, 9.474, 7.443], [-7.66, 4.058, 7.443], [-0.0, 4.058, 7.443], [-3.83, 4.058, 7.443], [-5.745, 8.126, 7.361], [-5.745, 2.71, 7.361], [1.915, 2.71, 7.361], [-1.915, 2.71, 7.361], [-5.745, 9.478, 9.341], [-5.745, 4.062, 9.341], [1.915, 4.062, 9.341], [-1.915, 4.062, 9.341], [-5.745, 6.77, 9.341], [-1.915, 6.77, 9.341], [-9.574, 6.77, 9.341], [-1.915, 1.354, 9.341], [-7.66, 5.416, 9.342], [-3.83, 5.416, 9.342], [0.0, 0.0, 9.342], [0.0, 5.416, 9.342], [-7.6, 6.861, 11.166], [-3.862, 6.734, 11.244], [0.084, 1.423, 11.176], [-0.066, 6.672, 11.377], [-7.513, 9.573, 11.346], [-7.603, 4.077, 11.252], [-0.153, 3.992, 11.152], [-3.899, 3.971, 11.158], [-5.692, 8.205, 11.302], [-5.783, 2.609, 11.33], [1.981, 2.951, 11.396], [-1.992, 2.582, 11.228], [-5.532, 9.903, 13.266], [-5.842, 3.959, 13.282], [1.916, 5.139, 12.631], [-2.518, 3.529, 13.296], [-5.598, 6.878, 13.281], [-2.107, 6.389, 13.27], [-8.793, 7.395, 13.382], [0.071, 2.678, 13.45], [-7.46, 5.592, 13.036], [-3.993, 5.248, 13.043], [0.27, 0.364, 13.08], [-0.338, 4.957, 13.112], [0.524, 5.754, 15.786], [0.057, 2.688, 15.609], [3.394, 5.066, 15.797], [-2.455, 6.368, 15.612], [-2.854, 3.28, 15.574], [-5.528, 6.969, 15.569], [-2.054, 9.278, 15.569], [-8.544, 7.55, 15.567], [-5.134, 9.894, 15.617], [1.731, 3.924, 15.569], [1.249, 0.853, 15.52], [-6.828, 8.718, 15.541], [-1.162, 4.552, 15.519], [2.188, 6.892, 15.54], [-4.176, 5.128, 15.449], [-0.747, 7.528, 15.532], [-7.233, 5.7, 15.455], [-3.79, 8.123, 15.503], [2.171, 6.988, 17.69], [1.741, 3.832, 17.696], [1.324, 0.901, 17.658], [-0.83, 7.584, 17.649], [-1.239, 4.512, 17.651], [-3.786, 8.12, 17.62], [-4.209, 5.13, 17.581], [-6.747, 8.653, 17.655], [-7.198, 5.699, 17.586], [0.475, 5.729, 17.694], [0.041, 2.703, 17.653], [3.439, 5.095, 17.7], [-2.502, 6.33, 17.63], [-2.937, 3.332, 17.624], [-5.488, 6.903, 17.613], [-2.088, 9.341, 17.613], [-8.468, 7.492, 17.627], [-5.075, 9.912, 17.632], [0.467, 5.713, 19.753], [0.042, 2.704, 19.753], [3.446, 5.112, 19.753], [-2.512, 6.315, 19.753], [-2.937, 3.306, 19.753], [-5.49, 6.917, 19.753], [-2.086, 9.324, 19.753], [-8.469, 7.519, 19.753], [-5.065, 9.926, 19.753], [1.744, 3.908, 19.753], [1.318, 0.899, 19.753], [-6.767, 8.722, 19.753], [-1.235, 4.51, 19.753], [2.169, 6.917, 19.753], [-4.214, 5.112, 19.753], [-0.809, 7.519, 19.753], [-7.192, 5.713, 19.753], [-3.788, 8.121, 19.753], [2.169, 6.917, 21.866], [1.744, 3.908, 21.866], [1.318, 0.899, 21.866], [-0.809, 7.519, 21.866], [-1.235, 4.51, 21.866], [-3.788, 8.121, 21.866], [-4.214, 5.112, 21.866], [-6.767, 8.722, 21.866], [-7.192, 5.713, 21.866], [0.467, 5.713, 21.866], [0.042, 2.704, 21.866], [3.446, 5.112, 21.866], [-2.512, 6.315, 21.866], [-2.937, 3.306, 21.866], [-5.49, 6.917, 21.866], [-2.086, 9.324, 21.866], [-8.469, 7.519, 21.866], [-5.065, 9.926, 21.866]]}, "notes_on_the_results": {"warnings": ["The ceramic's highest atom, from which the height is taken, is one F that stands 0.27 Å higher than the top of the bare face. It needn't have risen alone.", "Relaxed from where they part, the two sides would give 0.97 J/m². The work to part is less, since a side lies lower when it's relaxed as it was first made."]}, "run_times": ["search of a film's placings with PET-MAD (132 atoms): 136 s on 16 vCPUs (AMD EPYC).", "r²SCAN+rVV10 relaxation of a slab, 5 runs (60 to 132 atoms): 38 to 321 s each on 16 vCPUs (AMD EPYC, Intel Xeon).", "r²SCAN+rVV10 levels of a slab (132 atoms): 119 s on 16 vCPUs (Intel Xeon)."]}